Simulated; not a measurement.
{"formula": "C4H14GaN", "space_group": "Pnma", "property": "band gap", "method": {"name": "HSE06, without phonons or spin–orbit coupling, but for the values that name the coupling", "program": "dft", "known_error": "In our tests on crystals of molecules or rare-gas atoms, HSE06's gap was 2 to 4.6 eV narrower than our G₀W₀'s and 3.8 narrower than one measured band gap, though 0.3 above one edge of absorption."}, "notes": ["HSE06's band edges were sought on its k-mesh, at points where the ground state's bands lie at or near their edges, and where its own levels pointed to a narrower gap. So a place that symmetry doesn't fix is usually taken from those bands, and is only rough.", "Coordinates of k are in the reciprocal axes of the conventional cell."], "values": {"band_gap_eV": 6.64, "gap_type": "indirect", "valence_top_at": "near k = (0, 0.36, 0)", "conduction_bottom_at": "near k = (0, 0, 0.33)", "least_direct_gap_eV": 6.73, "least_direct_gap_at": "near k = (0, 0, 0.3)", "band_gap_with_spin_orbit_eV": 6.63}, "structure": {"cell": {"a": 15.793, "b": 7.833, "c": 5.8}, "sites": [["N", "4c", 0.1956, 0.25, 0.1006], ["H", "4c", 0.2433, 0.25, 0.592], ["H", "4c", 0.4828, 0.25, 0.5031], ["H", "8d", 0.0196, 0.0868, 0.356], ["H", "8d", 0.0625, 0.1366, 0.8464], ["H", "8d", 0.1008, 0.5248, 0.21], ["H", "8d", 0.124, 0.0883, 0.4674], ["H", "8d", 0.163, 0.5807, 0.7942], ["H", "8d", 0.2057, 0.1464, -0.003], ["Ga", "4c", 0.2884, 0.25, 0.3517], ["C", "4c", 0.0498, 0.25, 0.9502], ["C", "4c", 0.1036, 0.25, 0.1685], ["C", "8d", 0.0865, 0.0901, 0.3095]], "relaxed_in": "r²SCAN+rVV10", "starting_structure": "a measured one from the Crystallography Open Database"}, "ground_state": {"method": "r²SCAN+rVV10", "program": "dft", "energy_above_hull_meV_per_atom": 133, "band_gap_eV": 5.8, "magnetic_order": "none"}, "notes_on_the_results": {"notes": ["The gap with spin–orbit coupling is HSE06's, less the 0.01 eV that the coupling takes from the gap in r²SCAN on this structure.", "The remaining notes are on the crystal's structure and ground state.", "Its volume ends 8% smaller than in the measured structure from which it began. The calculation leaves out thermal and zero-point expansion."]}, "run_times": {"this_property": ["HSE06 single point with band energies (80 atoms, 8 k-points, bands at 7 k-points): 23 s on 32 vCPUs (AMD EPYC).", "r²SCAN single point (80 atoms, 12 k-points): 19 s on 4 vCPUs (AMD EPYC).", "r²SCAN single point (80 atoms, 60 k-points): 15 s on 16 vCPUs (AMD EPYC).", "r²SCAN single point with band energies, 3 runs (80 atoms, 12 k-points): from 13 s (bands at 27 k-points) to 21 s (bands at 37 k-points) on 16 vCPUs (AMD EPYC), summing to 47 s.", "r²SCAN+SOC single point with band energies (80 atoms, 12 k-points, with a search for the band edges over many further k-points): 18 s on 16 vCPUs (AMD EPYC).", "Together these used 35 vCPU-minutes.", "Of these, the runs added for a study of the band edges with spin–orbit coupling (methods run: r²SCAN, r²SCAN+SOC) used 23 vCPU-minutes.", "A calculation may also rest on runs that weren't added for it."]}}